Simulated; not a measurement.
{"formula": "Cr2GaC", "space_group": "P6_3/mmc", "property": "relaxed structure and ground state", "method": {"name": "r²SCAN+D3", "program": "dft", "in_general": "The crystal is relaxed with density functional theory in a plane-wave PAW code, using r²SCAN+D3, with spin. That is r²SCAN, a meta-GGA functional, with the D3(BJ) correction for dispersion forces. DFT starts from a learned potential's guess (PET-MAD or PET-OMat) where that lies near the starting structure, and from the starting structure too where the guess goes far. A few collinear magnetic orders are tried wherever a moment survives, and the relaxation keeps the starting symmetry unless such an order lowers it. All this is at 0 K, for perfectly ordered crystals, without zero-point energy, spin–orbit coupling or a Hubbard U. D3 adds an attraction between pairs of atoms, whose strength goes by their elements and their numbers of neighbours. It is used with Becke–Johnson damping and without its three-body term. D4 has one, but its pair terms differ too, since they depend on charges and have other fitted numbers. In the binding between layers, chains or molecules, that difference outweighed the triples in about half of 38 crystals that we compared. For some elements the pairs' strength can change abruptly with the number of neighbours, which put steps of up to 75 meV per atom in the energies of their measured crystals as we scaled the cells. Such steps turned up with Cr, Mn, Fe, Co, Ni, Ge, Mo, Tc, Ru, Pd, In, Sn, W, Re, Tl and Pb, though seldom with some of them.", "caveats": ["In our tests, without D3, r²SCAN made most magnetic metals' net moments too large, a few by over half. A weak moment can be several times too large, and even a large one may not be real.", "r²SCAN puts the magnetic metals Cr, Fe and Co too low in energy beside many of their compounds, so one that has been made can seem unstable, most of all where that element is among its competing phases. In our tests, the formation energies of CoSb, Co₂P, Zr₂Co, HfCo₂, FeGe, FeSi and Cr₃Si lay about 0.1 to 0.2 eV per atom above measured ones, but those of Pt's alloys with Cr or Fe (CrPt₃, FePt, FePt₃ and Fe₃Pt) lay about as far below."]}, "notes": ["r²SCAN puts the magnetic metals Cr, Fe and Co too low in energy beside many of their compounds, so one that has been made can seem unstable, most of all where that element is among its competing phases. In our tests, the formation energies of CoSb, Co₂P, Zr₂Co, HfCo₂, FeGe, FeSi and Cr₃Si lay about 0.1 to 0.2 eV per atom above measured ones, but those of Pt's alloys with Cr or Fe (CrPt₃, FePt, FePt₃ and Fe₃Pt) lay about as far below.", "In our tests, without D3, r²SCAN made most magnetic metals' net moments too large, a few by over half. A weak moment can be several times too large, and even a large one may not be real.", "The dispersion term of r²SCAN+D3 can change abruptly with an atom's number of neighbours. As we scaled measured crystals' cells, this put steps of up to 53 meV per atom in the energies of some with Cr. We didn't check this crystal or its elements' references for such a step. One could make its cell and energy wrong."], "structure": {"cell": {"a": 2.949, "c": 12.409}, "sites": [["Cr", "4f", "1/3", "2/3", 0.5837], ["Ga", "2c", "1/3", "2/3", 0.25], ["C", "2a", 0, 0, 0]], "relaxed_in": "r²SCAN+D3", "starting_structure": "a calculated one from the Materials Project", "before_relaxation": {"space_group": "P6_3/mmc", "cell": {"a": 2.843, "c": 12.421}, "sites": [["Cr", "4f", "1/3", "2/3", 0.5855], ["Ga", "2c", "1/3", "2/3", 0.25], ["C", "2a", 0, 0, 0]]}}, "values": {"volume_Å3_per_atom": 11.68, "density_g_per_cm3": 6.6, "formation_energy_eV_per_atom": -0.115, "band_gap_eV": 0.0, "magnetic_order": "antiferromagnetic", "net_spin_moment_μB_per_formula_unit": 0.0, "largest_atomic_spin_moment_μB": 1.81}, "notes_on_the_results": {"notes": ["Relaxed Cr₂GaC: space group P6_3/mmc, 8 atoms in the primitive cell, 11.68 Å³ per atom, 6.60 g/cm³", "Neighbours: Cr has 3 C at 1.99 Å, 3 Ga at 2.68 Å and 9 Cr (3 at 2.69 and 6 at 2.95 Å). Ga has 6 Cr at 2.68 Å and 6 Ga at 2.95 Å [anticuboctahedron]. C has 6 Cr at 1.99 Å [CCr₆ octahedron, angles 85 to 95°].", "Formation energy: −0.115 eV per atom, from antiferromagnetic bcc Cr (space group Im-3m), α-Ga (space group Cmce) and graphite (space group P6_3/mmc).", "Magnetism: antiferromagnetic, with no net moment. Spins are opposed in all of the Cr–Cr pairs at 2.69 Å and in none at 2.95 Å. The spins form (001) layers 2.1 to 4.1 Å apart, two up and two down. The moments within atomic spheres, whose radii are about 0.4 of each atom's shortest bond and so grow with it, are Cr ±1.81, Ga ±0.09 μB.", "This is the lowest state found from 22 collinear starts. On one structure close to the final one, rougher runs with fewer k-points give the states these energies in meV per Cr, by the share of Cr–Cr pairs that are opposed: this order (all at 2.69 Å and none at 4.13 Å), −112; 1/3 at 2.69 Å and none at 4.13 Å, −16.9; all at 2.69 Å and all at 4.13 Å, −14.2; parallel, 0. With each relaxed and with the full k-points, this state lies 95 meV per Cr below parallel spins. The list leaves out further states, from +34 up.", "Parallel spins gain 5.7 meV per Cr when they are relaxed from the opposed order's symmetrised structure and larger moments. That shifts atoms by up to 0.04 Å, and the gain includes any tilts or other moves that come with it. The comparison of the orders is with that state.", "Band gap (r²SCAN+D3): none, so it is a metal. The density of states at the Fermi level, averaged over about 0.1 eV, is 0.36 per eV per atom."]}, "run_times": {"this_calculation": ["r²SCAN+D3 single point, 17 runs (8 atoms): from 5 s (432 k-points, light settings) to 27 s (1,156 k-points, spin-polarised) on 4 vCPUs, summing to 3.3 min.", "r²SCAN+D3 single point, 10 runs (16 atoms, spin-polarised): from 6 s (216 k-points, light settings) to 15 s (504 k-points) on 16 vCPUs, summing to 91 s.", "r²SCAN+D3 relaxation, 10 runs (spin-polarised): from 9 s (16 atoms, 224 k-points, 4 steps) to 36 s (8 atoms, 507 k-points, 8 steps) on 16 vCPUs, summing to 3.4 min.", "r²SCAN+D3 relaxation (8 atoms, 507 k-points, 6 steps): 11 s on 4 vCPUs (Intel Xeon).", "r²SCAN+D3 single point, 2 runs (8 atoms, 432 k-points, spin-polarised, light settings): 13 s to 2.9 min each on 4 vCPUs.", "r²SCAN+D3 single point with band energies (8 atoms, 1,156 k-points, bands at 216 k-points, spin-polarised): 21 s on 16 vCPUs (AMD EPYC).", "s-dftd3, D3 dispersion energies at several volumes (8 atoms): 1 s on 4 vCPUs (Intel Xeon).", "Together these used 1.8 vCPU-hours."]}}